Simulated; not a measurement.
{"formula": "Sr2ZnSbP", "space_group": "Cmc2_1", "property": "infrared spectrum", "method": {"name": "r²SCAN+rVV10, from the harmonic vibrations at Γ and the Born charges, with the response to a field in r²SCAN", "program": "dft", "known_error": "In our tests of r²SCAN on 200 measured infrared and Raman lines of 41 crystals, half of the frequencies were within 1.6% and nine in ten within 7%, soft ones worst, but no intensity was compared with a measurement."}, "notes": ["By symmetry, the optical modes are 5A2, seen in Raman spectra alone; and 9A1 + 4B1 + 9B2, seen in both Raman and infrared spectra.", "Only a few kinds of bond are examined in naming a mode's motion, so it may also stretch others.", "The lines are at their harmonic, transverse frequencies. Stability away from Γ wasn't calculated. Intensities are areas, averaged over directions and for a mole of the formula as it's written. A relative one has the largest as 100, and is null where symmetry forbids the line. Brackets give the direction of the field that is absorbed. Only the main shares of the kinetic energy are given.", "The values leave out spin–orbit coupling."], "caution": "The crystal's structure or ground state is in some doubt; see the notes after the results.", "structure": {"cell": {"a": 4.351, "b": 18.385, "c": 7.192}, "sites": [["Sr", "4a", 0, 0.0115, 0], ["Sr", "4a", 0, 0.1925, 0.2413], ["Zn", "4a", 0, 0.3741, 0.0696], ["Sb", "4a", 0, 0.1657, 0.7455], ["P", "4a", 0, 0.4282, 0.7765]], "relaxed_in": "r²SCAN+rVV10", "starting_structure": "a calculated one, made by putting other elements into a structure from the Materials Project or the Crystallography Open Database and relaxing it with the learned potential PET-OMat"}, "values": {"infrared_active_lines": 22, "strongest_line_cm-1": 209, "its_intensity_km_per_mol": 424, "total_intensity_km_per_mol": 1744, "highest_polar_longitudinal_frequency_cm-1": 332, "lines": [{"frequency_cm-1": 55, "symmetry": "A1 (∥ c)", "relative_intensity": 2, "raman_active": true, "kinetic_energy": "Sr 62%, Zn 30%"}, {"frequency_cm-1": 56, "symmetry": "B2 (∥ b)", "relative_intensity": 1, "raman_active": true, "kinetic_energy": "Zn 35%, Sb 34%, Sr 27%"}, {"frequency_cm-1": 64, "symmetry": "A2", "relative_intensity": null, "raman_active": true, "kinetic_energy": "Sb 47%, Zn 28%, Sr 24%"}, {"frequency_cm-1": 82, "symmetry": "A1 (∥ c)", "relative_intensity": 1, "raman_active": true, "kinetic_energy": "Sb 61%, Sr 24%"}, {"frequency_cm-1": 82, "symmetry": "A2", "relative_intensity": null, "raman_active": true, "kinetic_energy": "Sr 81%"}, {"frequency_cm-1": 84, "symmetry": "B1 (∥ a)", "relative_intensity": 1, "raman_active": true, "kinetic_energy": "Sr 76%, Sb 16%"}, {"frequency_cm-1": 91, "symmetry": "A1 (∥ c)", "relative_intensity": 8, "raman_active": true, "kinetic_energy": "Zn 51%, Sr 43%"}, {"frequency_cm-1": 93, "symmetry": "B2 (∥ b)", "relative_intensity": 0, "raman_active": true, "kinetic_energy": "Sb 43%, Sr 41%"}, {"frequency_cm-1": 93, "symmetry": "A2", "relative_intensity": null, "raman_active": true, "kinetic_energy": "Sr 89%"}, {"frequency_cm-1": 98, "symmetry": "A1 (∥ c)", "relative_intensity": 11, "raman_active": true, "kinetic_energy": "Sr 62%, Sb 30%"}, {"frequency_cm-1": 101, "symmetry": "B1 (∥ a)", "relative_intensity": 4, "raman_active": true, "kinetic_energy": "Sr 66%, Sb 20%"}, {"frequency_cm-1": 107, "symmetry": "B2 (∥ b)", "relative_intensity": 6, "raman_active": true, "kinetic_energy": "Sb 34%, Zn 33%, Sr 33%"}, {"frequency_cm-1": 114, "symmetry": "A1 (∥ c)", "relative_intensity": 13, "raman_active": true, "kinetic_energy": "Sr 85%"}, {"frequency_cm-1": 118, "symmetry": "B2 (∥ b)", "relative_intensity": 21, "raman_active": true, "kinetic_energy": "Sr 49%, Sb 28%, Zn 21%"}, {"frequency_cm-1": 130, "symmetry": "A1 (∥ c)", "relative_intensity": 0, "raman_active": true, "kinetic_energy": "Sr 64%, Sb 28%"}, {"frequency_cm-1": 142, "symmetry": "B2 (∥ b)", "relative_intensity": 0, "raman_active": true, "kinetic_energy": "Sr 97%"}, {"frequency_cm-1": 159, "symmetry": "B2 (∥ b)", "relative_intensity": 10, "raman_active": true, "kinetic_energy": "Sr 63%, Zn 16%"}, {"frequency_cm-1": 171, "symmetry": "A1 (∥ c)", "relative_intensity": 0, "raman_active": true, "kinetic_energy": "Zn 52%, Sb 28%, P 18%", "motion": "shifts ZnP groups"}, {"frequency_cm-1": 183, "symmetry": "B2 (∥ b)", "relative_intensity": 12, "raman_active": true, "kinetic_energy": "Zn 41%, P 22%, Sr 19%"}, {"frequency_cm-1": 192, "symmetry": "B1 (∥ a)", "relative_intensity": 47, "raman_active": true, "kinetic_energy": "Zn 67%, Sb 32%", "motion": "stretches Zn–Sb"}, {"frequency_cm-1": 194, "symmetry": "A2", "relative_intensity": null, "raman_active": true, "kinetic_energy": "Zn 66%, Sb 33%", "motion": "stretches Zn–Sb"}, {"frequency_cm-1": 201, "symmetry": "A1 (∥ c)", "relative_intensity": 23, "raman_active": true, "kinetic_energy": "P 85%", "motion": "turns ZnP groups"}, {"frequency_cm-1": 205, "symmetry": "B2 (∥ b)", "relative_intensity": 50, "raman_active": true, "kinetic_energy": "P 69%, Sr 27%"}, {"frequency_cm-1": 209, "symmetry": "B1 (∥ a)", "relative_intensity": 100, "raman_active": true, "kinetic_energy": "P 86%"}, {"frequency_cm-1": 211, "symmetry": "A2", "relative_intensity": null, "raman_active": true, "kinetic_energy": "P 95%", "motion": "turns ZnP groups"}, {"frequency_cm-1": 306, "symmetry": "A1 (∥ c)", "relative_intensity": 79, "raman_active": true, "kinetic_energy": "P 75%, Zn 23%", "motion": "stretches Zn–P"}, {"frequency_cm-1": 314, "symmetry": "B2 (∥ b)", "relative_intensity": 22, "raman_active": true, "kinetic_energy": "P 80%, Zn 20%", "motion": "stretches Zn–P"}]}, "ground_state": {"method": "r²SCAN+rVV10", "program": "dft", "energy_above_hull_meV_per_atom": 0, "magnetic_order": "none"}, "notes_on_the_results": {"notes": ["The Born charges, as means over directions and each element's atoms, are 2.35 for Sr, 1.39 for Zn, −2.77 for Sb and −3.32 for P. A line's dipole needn't follow from the mean Born charges, since their principal values run from 1.98 to 2.96 for Sr and from 0.23 to 2.20 for Zn.", "The remaining notes are on the crystal's structure and ground state.", "In r²SCAN+rVV10, a gap as narrow as this crystal's is often half the real one, or less."]}, "run_times": {"this_property": ["r²SCAN+rVV10 finite-difference Γ-point phonons with their ground state (10 atoms, 120 k-points): 3.6 min on 16 vCPUs (Intel Xeon).", "r²SCAN DFPT permittivity and Born charges with their ground state (10 atoms, 120 k-points, 720-point k-mesh for the density and further k-points of its own for the field's response): 3.6 min on 16 vCPUs (AMD EPYC).", "Together these used 1.9 vCPU-hours."]}}